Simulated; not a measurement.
{"material": "In₂Se₃-oct on GeI₂", "family": "stacked monolayers of unlike semiconductors", "design": {"first": "GeI2", "second": "In2Se3-oct"}, "what": "The band offsets of one monolayer on another. The barrier for an electron is the second sheet's conduction edge less the first's, and for a hole the first's valence edge less the second's. Where a sheet's two faces are of different elements, the one named last faces the other sheet. A polar sheet's free structure may be given either way up. No sheet's stability was tested. Structures are Cartesian, in Å.", "method": "The programs are VASP 6.6.1 (our patched build r9) and our DFT code, both without spin polarisation. Each free sheet is relaxed in r²SCAN+rVV10 in VASP, within its structure type, after a rough relaxation in PBEsol. Its band edges against the vacuum are from HSE06 in VASP, plus a shift by spin–orbit coupling. Its r²SCAN edges, which are given for comparison, are also VASP's, without the coupling. For GeI₂, the spin–orbit shift is from r²SCAN in VASP. For In₂Se₃-oct, the spin–orbit shift is from r²SCAN in VASP. The rise in the vacuum level across In₂Se₃-oct is from HSE06 in VASP, without the coupling. A slightly strained common cell gives the spacing, the binding and the dipole that joining makes, which is added to the offsets. The stack is relaxed in r²SCAN+rVV10 in VASP, with no dipole correction, and then in our DFT code, with a dipole correction, to forces of 0.03 eV/Å. Its binding and dipole are from single points in r²SCAN+rVV10 in our DFT code, with a dipole correction and without spin–orbit coupling. The common cell stands for a twisted or incommensurate stack, on which the spacing and binding depend. The sheets' mixing of states and screening of each other are left out, as are excitons, and an alloy is one ordered cell. The check against measurements used only VASP, with spin–orbit shifts from r²SCAN, so the steps in our DFT code are untested against measurement.", "check_against_measurements": {"summary": "No barrier for electrons was scored against a measurement in this family. Five between dichalcogenides of Mo, W or Pt were missed by 0.07 eV on average (Baranowski 2017, Li 2021, Catanzaro 2023, Zhao 2024, Zhang 2025). The one that was found for another sheet, from MoS₂ into BN, is converted from two measurements for holes that disagree (Xing 2020, Huberich 2026), and the calculation is 1.3 eV under their mean. The barrier for holes failed its check, mostly through doubtful measurements that it missed by up to 2.8 eV, as from WSe₂ into SnS₂ (Zribi 2019). It was 0.4 to 0.5 eV too small into BN from three dichalcogenides (Ulstrup 2019, Sushko 2020, Magorrian 2022), and 0.4 too large from MoSe₂ into PbI₂ (Xiao 2020). From WS₂ into GaS it is 0.97 eV, against 0.58 for stoichiometric GaS and 0.92 for a sulphur-poor film (Lu 2021). The least change below is a guess from those misses. No binding energy was checked.", "properties": {"barrier for electrons": {"bar": "unchecked", "least_change_taken_as_resolved": "0.6 eV"}}, "failed": {"barrier for holes": "an error in a change of 1.12 eV, against a bar of 0.35 and 1.07 for predicting no change, mostly through three doubtful measurements among nine"}}, "caution": "Some of these results are doubtful; see the notes after them.", "first": {"name": "GeI2", "formula": "GeI2", "structure_type": "octahedra, like CdI₂", "edges_against_the_facing_vacuum_eV": {"r2SCAN": {"valence": -6.037, "conduction": -3.591}, "HSE06": {"valence": -6.323, "conduction": -3.517}, "HSE06_with_spin_orbit_shift": {"valence": -6.225, "conduction": -3.56}}, "edges_in_this_cell's_zone": ["0.31 Å⁻¹ from Γ", "Γ"], "gap_eV": 2.665, "least_direct_gap_eV": 3.06, "vacuum_rise_from_far_to_facing_side_eV": -0.0, "before_relaxing": {"symbols": ["I", "Ge", "I"], "cell": [[3.7037, 0.0, 0.0], [-1.85185, 3.207498, 0.0], [0.0, 0.0, 16.922763]], "positions": [[-0.0, 2.138332, 7.0], [0.0, 0.0, 8.461381], [1.85185, 1.069166, 9.922763]]}, "relaxed": {"symbols": ["I", "Ge", "I"], "cell": [[4.22701, 0.0, 0.0], [-2.113505, 3.660698, 0.0], [0.0, 0.0, 17.496438]], "positions": [[-0.0, 2.440465, 7.0], [-0.0, 0.0, 8.748219], [2.113505, 1.220233, 10.496438]]}}, "second": {"name": "In2Se3-oct", "formula": "In2Se3", "structure_type": "the polar α form, whose octahedral In is nearer the other sheet for oct, and whose tetrahedral In for tet", "edges_against_the_facing_vacuum_eV": {"r2SCAN": {"valence": -6.705, "conduction": -5.499}, "HSE06": {"valence": -6.989, "conduction": -5.432}, "HSE06_with_spin_orbit_shift": {"valence": -6.934, "conduction": -5.43}}, "edges_in_this_cell's_zone": ["Γ", "Γ"], "gap_eV": 1.504, "least_direct_gap_eV": 1.504, "vacuum_rise_from_far_to_facing_side_eV": 1.433, "before_relaxing": {"symbols": ["Se", "In", "Se", "In", "Se"], "cell": [[4.0348, 0.0, 0.0], [-2.0174, 3.494239, 0.0], [0.0, 0.0, 20.217328]], "positions": [[0.0, 0.0, 7.0], [0.0, 2.329493, 8.199109], [0.0, 2.329493, 10.819109], [2.0174, 1.164746, 12.018218], [0.0, 0.0, 13.217328]]}, "relaxed": {"symbols": ["Se", "In", "Se", "In", "Se"], "cell": [[4.032916, 0.0, 0.0], [-2.016458, 3.492607, 0.0], [0.0, 0.0, 20.744168]], "positions": [[0.0, 0.0, 7.0], [-0.0, 2.328405, 8.237844], [-0.0, 2.328405, 10.748834], [2.016458, 1.164202, 12.42927], [0.0, 0.0, 13.744168]]}}, "alignment": "type II, with electrons in In₂Se₃-oct and holes in GeI₂, 0.94 eV apart", "barriers_from_first_into_second_eV": {"electron": -1.723, "hole": 0.563}, "stack": {"principal_strains": [[-0.0035, -0.0035], [0.0035, 0.0035]], "spacing_A": 3.547, "rigid_binding_meV_per_A2": 11.73, "rise_of_second_sheet_by_the_dipole_eV": 0.146, "before_relaxing": {"symbols": ["I", "Ge", "I", "I", "Ge", "I", "I", "Ge", "I", "I", "Ge", "I", "I", "Ge", "I", "I", "Ge", "I", "I", "Ge", "I", "I", "Ge", "I", "I", "Ge", "I", "I", "Ge", "I", "I", "Ge", "I", "I", "Ge", "I", "Se", "In", "Se", "In", "Se", "Se", "In", "Se", "In", "Se", "Se", "In", "Se", "In", "Se", "Se", "In", "Se", "In", "Se", "Se", "In", "Se", "In", "Se", "Se", "In", "Se", "In", "Se", "Se", "In", "Se", "In", "Se", "Se", "In", "Se", "In", "Se", "Se", "In", "Se", "In", "Se", "Se", "In", "Se", "In", "Se", "Se", "In", "Se", "In", "Se", "Se", "In", "Se", "In", "Se", "Se", "In", "Se", "In", "Se"], "cell": [[14.591927, 0.0, 0.0], [-7.295965, 12.63698, 0.0], [0.0, 0.0, 27.714606]], "positions": [[-1.215995, 10.530816, 7.0], [-3.647983, 10.530816, 8.748219], [-2.431988, 8.424653, 10.496438], [-1.215995, 6.31849, 7.0], [-3.647982, 6.31849, 8.748219], [-2.431988, 4.212327, 10.496438], [2.431987, 8.424653, 7.0], [-1e-06, 8.424653, 8.748219], [1.215994, 6.31849, 10.496438], [6.079968, 10.530816, 7.0], [3.647981, 10.530816, 8.748219], [4.863975, 8.424653, 10.496438], [2.431987, 4.212327, 7.0], [-0.0, 4.212327, 8.748219], [1.215994, 2.106163, 10.496438], [6.079969, 6.31849, 7.0], [3.647981, 6.31849, 8.748219], [4.863976, 4.212327, 10.496438], [-4.863977, 8.424653, 7.0], [7.295963, 8.424653, 8.748219], [8.511957, 6.31849, 10.496438], [2.431987, 0.0, 7.0], [0.0, 0.0, 8.748219], [-6.07997, 10.530816, 10.496438], [6.079969, 2.106163, 7.0], [3.647982, 2.106163, 8.748219], [4.863976, 0.0, 10.496438], [9.727951, 4.212327, 7.0], [7.295963, 4.212327, 8.748219], [8.511957, 2.106163, 10.496438], [9.727951, 0.0, 7.0], [7.295963, 0.0, 8.748219], [1.215993, 10.530816, 10.496438], [-1.215994, 2.106163, 7.0], [10.943945, 2.106163, 8.748219], [12.159939, 0.0, 10.496438], [12.095787, 3.086226, 20.714606], [10.412103, 1.4661, 19.476762], [10.412103, 1.4661, 16.965772], [9.850875, 3.734277, 15.285336], [12.095787, 3.086226, 13.970438], [9.289647, 6.002452, 20.714606], [7.605963, 4.382326, 19.476762], [7.605963, 4.382326, 16.965772], [7.044735, 6.650503, 15.285336], [9.289647, 6.002452, 13.970438], [8.167191, 2.114151, 20.714606], [6.483507, 0.494025, 19.476762], [6.483507, 0.494025, 16.965772], [5.92228, 2.762201, 15.285336], [8.167191, 2.114151, 13.970438], [6.483507, 8.918678, 20.714606], [4.799823, 7.298552, 19.476762], [4.799823, 7.298552, 16.965772], [4.238595, 9.566729, 15.285336], [6.483507, 8.918678, 13.970438], [5.361051, 5.030377, 20.714606], [3.677367, 3.410251, 19.476762], [3.677367, 3.410251, 16.965772], [3.116139, 5.678427, 15.285336], [5.361051, 5.030377, 13.970438], [4.238596, 1.142075, 20.714606], [-4.741053, 12.158929, 19.476762], [-4.741053, 12.158929, 16.965772], [1.993684, 1.790126, 15.285336], [4.238596, 1.142075, 13.970438], [3.677367, 11.834904, 20.714606], [1.993683, 10.214778, 19.476762], [1.993683, 10.214778, 16.965772], [1.432455, 12.482955, 15.285336], [3.677367, 11.834904, 13.970438], [2.554911, 7.946603, 20.714606], [0.871227, 6.326477, 19.476762], [0.871227, 6.326477, 16.965772], [0.309999, 8.594653, 15.285336], [2.554911, 7.946603, 13.970438], [1.432456, 4.058301, 20.714606], [-0.251228, 2.438176, 19.476762], [-0.251228, 2.438176, 16.965772], [-0.812456, 4.706352, 15.285336], [1.432456, 4.058301, 13.970438], [0.31, 0.17, 20.714606], [5.922278, 11.186854, 19.476762], [5.922278, 11.186854, 16.965772], [12.657015, 0.81805, 15.285336], [0.31, 0.17, 13.970438], [-0.251229, 10.862829, 20.714606], [-1.934913, 9.242703, 19.476762], [-1.934913, 9.242703, 16.965772], [-2.496141, 11.510879, 15.285336], [-0.251229, 10.862829, 13.970438], [-1.373685, 6.974527, 20.714606], [11.534558, 5.354402, 19.476762], [11.534558, 5.354402, 16.965772], [-3.618596, 7.622578, 15.285336], [-1.373685, 6.974527, 13.970438], [-4.179825, 9.890753, 20.714606], [8.728418, 8.270628, 19.476762], [8.728418, 8.270628, 16.965772], [8.167191, 10.538804, 15.285336], [-4.179825, 9.890753, 13.970438]]}, "relaxed": {"symbols": ["I", "Ge", "I", "I", "Ge", "I", "I", "Ge", "I", "I", "Ge", "I", "I", "Ge", "I", "I", "Ge", "I", "I", "Ge", "I", "I", "Ge", "I", "I", "Ge", "I", "I", "Ge", "I", "I", "Ge", "I", "I", "Ge", "I", "Se", "In", "Se", "In", "Se", "Se", "In", "Se", "In", "Se", "Se", "In", "Se", "In", "Se", "Se", "In", "Se", "In", "Se", "Se", "In", "Se", "In", "Se", "Se", "In", "Se", "In", "Se", "Se", "In", "Se", "In", "Se", "Se", "In", "Se", "In", "Se", "Se", "In", "Se", "In", "Se", "Se", "In", "Se", "In", "Se", "Se", "In", "Se", "In", "Se", "Se", "In", "Se", "In", "Se", "Se", "In", "Se", "In", "Se"], "cell": [[14.591927, 0.0, 0.0], [-7.295965, 12.63698, 0.0], [0.0, 0.0, 27.877099]], "positions": [[-1.214172, 10.499041, 7.078682], [-3.653974, 10.522469, 8.826822], [-2.454554, 8.430757, 10.598848], [-1.200748, 6.330089, 7.093347], [-3.653678, 6.330842, 8.806463], [-2.44506, 4.247411, 10.555416], [2.424989, 8.427701, 7.101798], [0.002458, 8.423626, 8.867663], [1.214279, 6.309818, 10.622388], [6.075629, 10.550624, 7.055992], [3.658081, 10.538788, 8.834301], [4.851564, 8.420182, 10.590799], [2.434455, 4.207431, 7.078496], [0.010707, 4.214804, 8.843726], [1.236539, 2.094497, 10.589291], [6.046036, 6.334502, 7.051379], [3.641413, 6.315462, 8.840153], [4.869478, 4.165603, 10.540427], [9.707123, 8.434678, 7.054502], [7.281016, 8.434897, 8.810305], [8.467606, 6.3161, 10.526161], [2.435064, -0.022431, 7.048956], [0.010797, 0.003527, 8.818555], [-6.09597, 10.528612, 10.588776], [6.077741, 2.075219, 7.034013], [3.651129, 2.086506, 8.80573], [4.893676, -0.029964, 10.560349], [9.738658, 4.231506, 7.031328], [7.290588, 4.210604, 8.75975], [8.534132, 2.118092, 10.498581], [9.752142, -0.003968, 7.05093], [7.307114, -0.012106, 8.794665], [1.251536, 10.544986, 10.592285], [13.414842, 2.122689, 7.054536], [10.961784, 2.117352, 8.78069], [12.184507, 0.040892, 10.567379], [12.106435, 3.082259, 20.844683], [10.407329, 1.46432, 19.635045], [10.416004, 1.445043, 17.12746], [9.857926, 3.718913, 15.494799], [12.079397, 3.05777, 14.138775], [9.298683, 6.012953, 20.856893], [7.606153, 4.383063, 19.653987], [7.606036, 4.392084, 17.147516], [7.069564, 6.66727, 15.453173], [9.313293, 5.97619, 14.160405], [8.16398, 2.107078, 20.872391], [6.479927, 0.493382, 19.629627], [6.464425, 0.489447, 17.121637], [5.906062, 2.781493, 15.481319], [8.149383, 2.120815, 14.189701], [6.483459, 8.924393, 20.823227], [4.795654, 7.303218, 19.603575], [4.799382, 7.309189, 17.093709], [4.24508, 9.562467, 15.392257], [6.500558, 8.9127, 14.097028], [5.348658, 5.040469, 20.85376], [3.677652, 3.41775, 19.611981], [3.656265, 3.420063, 17.102841], [3.115509, 5.693355, 15.40975], [5.386462, 5.054001, 14.152449], [4.223193, 1.141511, 20.835094], [-4.740822, 12.157961, 19.58173], [-4.752262, 12.163569, 17.069526], [1.975415, 1.795229, 15.389213], [4.237313, 1.177346, 14.121838], [3.679152, 11.819234, 20.834007], [1.985373, 10.212532, 19.59806], [1.990605, 10.201141, 17.087755], [1.410765, 12.471501, 15.456332], [3.64057, 11.828558, 14.113478], [2.54909, 7.945242, 20.828154], [0.872771, 6.328009, 19.587773], [0.868841, 6.328829, 17.076717], [0.304485, 8.593693, 15.388129], [2.55505, 7.955571, 14.083878], [1.424436, 4.063432, 20.827184], [-0.248414, 2.44063, 19.590784], [-0.252757, 2.428029, 17.079664], [-0.809448, 4.689274, 15.407639], [1.440025, 4.069894, 14.090702], [0.308865, 0.167017, 20.810271], [5.916592, 11.18782, 19.583486], [5.927725, 11.176981, 17.071605], [12.65288, 0.78781, 15.409178], [0.300485, 0.168306, 14.073292], [-0.255051, 10.851861, 20.83617], [-1.934624, 9.235997, 19.590246], [-1.933364, 9.246662, 17.079318], [-2.517816, 11.525585, 15.405587], [-0.277056, 10.874555, 14.111495], [-1.36446, 6.97925, 20.831672], [-3.052826, 5.35129, 19.621997], [-3.041006, 5.3553, 17.113515], [-3.599319, 7.625447, 15.415141], [-1.367835, 6.951303, 14.093272], [-4.176803, 9.895352, 20.817945], [8.729124, 8.266269, 19.602525], [8.743084, 8.286735, 17.092467], [8.177478, 10.544066, 15.375837], [-4.169432, 9.884071, 14.084496]]}}, "notes_on_the_results": {"warnings": ["One barrier is too near zero for this method to settle the type of alignment."]}, "run_times": ["relaxation in r²SCAN+rVV10, in our DFT code (101 atoms): 113 s on 16 vCPUs (AMD EPYC).", "single point in r²SCAN+rVV10, in our DFT code, 3 runs (36 to 101 atoms): 36 to 151 s each on 16 vCPUs (AMD EPYC, Intel Xeon)."]}